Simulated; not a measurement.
{"formula": "Y4MnSe7", "space_group": "Cm", "property": "relaxed structure and formation energy", "method": {"name": "r²SCAN+rVV10", "program": "dft", "known_error": "On compounds with a large volume per atom in our tests, it missed measured formation enthalpies by 0.06 eV per atom and volumes by 1.7% on average. Its competing phases and elements may have used any of our builds. Put on one zero, their energies agreed within 0.13 meV per atom in nine of ten, but about one magnetic run in fifty ended in another state."}, "notes": ["A learned potential took the relaxation's first steps, and DFT finished it. No distortion of lower symmetry was looked for, except any that an order of spins or orbitals brings, so the crystal may be unstable against one.", "The hull is built from a list of measured and predicted phases of these elements, in the same method. Most of those were relaxed by a learned potential and then loosely by DFT, which in a few left the potential's cell as it was.", "In our tests the cohesive energies of 22 transition metals missed by 0.4 eV per atom on average, and a compound carries its elements' errors in proportion.", "A label such as Y1 counts that element's sites, in the structure's order.", "Our list of phases has no other structure of this formula, so none was compared.", "Its gap is called direct or indirect in the zone of the magnetic cell, which is twice as large as the crystal's primitive cell and folds its bands.", "Without a U, the gap in r²SCAN+rVV10 of a compound with moments on an open d shell can be several times too narrow.", "r²SCAN+rVV10 can choose the wrong magnetic order, or give one to a crystal that really has none."], "structure": {"cell": {"a": 13.043, "b": 3.947, "c": 11.974, "beta": 105.32}, "sites": [["Y", "2a", 0, 0, 0], ["Y", "2a", 0.121, 0, 0.4387], ["Y", "2a", 0.307, 0, 0.2], ["Y", "2a", 0.6928, 0, 0.794], ["Mn", "2a", 0.8901, 0, 0.5827], ["Se", "2a", 0.0354, 0, 0.7819], ["Se", "2a", 0.2757, 0, 0.6528], ["Se", "2a", 0.3383, 0, 0.9529], ["Se", "2a", 0.5096, 0, 0.5215], ["Se", "2a", 0.6612, 0, 0.0563], ["Se", "2a", 0.7516, 0, 0.3659], ["Se", "2a", 0.967, 0, 0.2224]], "relaxed_in": "r²SCAN+rVV10", "before_relaxation": {"source": "a guess, made by putting other elements into another crystal's structure, and relaxing or resizing it with learned potentials", "space_group": "Cm", "cell": {"a": 13.102, "b": 3.957, "c": 12.015, "beta": 104.98}, "sites": [["Y", "2a", 0, 0, 0], ["Y", "2a", 0.115, 0, 0.4389], ["Y", "2a", 0.3071, 0, 0.2043], ["Y", "2a", 0.6932, 0, 0.8009], ["Mn", "2a", 0.8856, 0, 0.5827], ["Se", "2a", 0.0343, 0, 0.7811], ["Se", "2a", 0.2682, 0, 0.6528], ["Se", "2a", 0.3391, 0, 0.9552], ["Se", "2a", 0.4951, 0, 0.5089], ["Se", "2a", 0.6601, 0, 0.057], ["Se", "2a", 0.7445, 0, 0.3657], ["Se", "2a", 0.9646, 0, 0.2209]]}}, "values": {"formation_energy_eV_per_atom": -1.959, "energy_above_hull_meV_per_atom": 22, "cohesive_energy_eV_per_atom": 5.27, "band_gap_eV": 0.96, "gap_is_direct": false, "least_direct_gap_eV": 1.19, "density_g_per_cm3": 5.38, "volume_Å3_per_atom": 24.77, "magnetic_order": "antiferromagnetic", "kind_of_order_is_decided_in_this_method": true, "net_moment_μB_per_formula_unit": 0.0, "dimensions_of_bonding": 3, "is_polar": true, "nearest_neighbours_Å": {"Mn–Se": 2.63, "Y–Se": 2.77}, "neighbours": {"Y1 and Y2": "6 Se at 2.77 to 2.89 Å [YSe₆ octahedron, angles 84 to 96°]", "Y3": "7 Se at 2.83 to 3.09 Å", "Y4": "8 Se at 2.82 to 3.50 Å", "Mn": "6 Se (1 at 2.63, 2 at 2.73 and 3 at 2.74 Å) [MnSe₆ octahedron, angles 85 to 93°]", "Se1": "1 Mn at 2.63 Å and 3 Y (1 at 2.77 and 2 at 2.82 Å)", "Se2": "2 Mn at 2.74 Å and 3 Y (1 at 2.81 and 2 at 2.98 Å)", "Se3 and Se5": "5 Y at 2.83 to 3.27 Å", "Se4": "2 Mn at 2.73 Å and 3 Y (2 at 2.78 and 1 at 3.50 Å)", "Se6": "1 Mn at 2.74 Å and 4 Y (2 at 2.89 and 2 at 3.02 Å)", "Se7": "4 Y (1 at 2.81 and 3 at 2.83 Å)"}, "shortest_distances_of_other_pairs_Å": {"Y–Mn": 3.84, "Y–Y": 3.95, "Mn–Mn": 3.95}, "lowest_mixture_of_other_formulas": [{"formula": "Y2Se3", "space_group": "Fddd", "share_of_atoms": 0.833, "formation_energy_eV_per_atom": -2.192, "structure_is_from": "the Materials Project"}, {"formula": "MnSe", "space_group": "P6_3/mmc", "share_of_atoms": 0.167, "formation_energy_eV_per_atom": -0.93, "structure_is_from": "the Materials Project"}], "energy_above_that_mixture_meV_per_atom": 22}, "notes_on_the_results": {"notes": ["Through its 6 to 8 Se, each Y shares faces with 0 to 2 Y, edges with 5 to 8 Y and 0 to 3 Mn, and corners with 2 to 6 Y and 1 to 2 Mn. Through its 6 Se, Mn shares edges with 6 Y and 2 Mn, and corners with 7 Y.", "The formation energy is relative to hcp Y (ferromagnetic in r²SCAN+rVV10, unlike the real metal; the moments lower that metal by about 40 meV per Y atom), antiferromagnetic δ-Mn (lower in r²SCAN+rVV10 than its usual form) and trigonal Se."]}, "run_times": {"relaxation_and_ground_state": ["The learned potential PET-OMat, first guess at the structure, which DFT may not use (12 atoms): 11 s on 4 vCPUs (Intel Xeon).", "r²SCAN+rVV10 single point (12 atoms, 36 k-points, spin-polarised): 22 s on 4 vCPUs (AMD EPYC).", "r²SCAN+rVV10 single point, 13 runs (spin-polarised): from 12 s (12 atoms, 80 k-points, light settings) to 95 s (24 atoms, 80 k-points) on 16 vCPUs (AMD EPYC), summing to 6.8 min.", "r²SCAN+rVV10 relaxation (12 atoms, 80 k-points, spin-polarised, 6 steps): 34 s on 16 vCPUs (AMD EPYC).", "r²SCAN+rVV10 single point with band energies, 3 runs (24 atoms, 80 k-points, spin-polarised): from 94 s (bands at 15 k-points) to 4.4 min (bands at 128 k-points) on 16 vCPUs (AMD EPYC), summing to 8.6 min.", "Together these used 4.3 vCPU-hours."]}}